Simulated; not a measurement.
{"formula": "Mg2OSe", "space_group": "Pmmn", "property": "point defect", "of": {"defect": "Co on Mg's site", "site": ["Mg", "2a", 0.25, 0.25, 0.1697]}, "method": {"name": "HSE06 supercell at one k-point, with the atoms held where r²SCAN left them after a search in PBEsol, and corrected for its size", "program": "VASP 6.6.1, with our DFT code for the band gap and the permittivities, and pydefect 0.10.1 for the correction", "known_error": "Twelve levels of V to Ni in five semiconductors, none an oxide or halide, lay 0.2 eV too near the valence band on average and up to 0.75."}, "notes": ["VASP then ran HSE06 on four of the defect's structures and on the perfect cell, with the atoms held. Those are the states that were stable in r²SCAN or might become so, with any other spin that lay lowest in PBEsol but that neither of the two could hold, and the hybrid hasn't tested any other charge. The valence-band top is the perfect cell's highest level, moved by r²SCAN's step from its k-point to the true top, and the gap of 3.6 eV is HSE06's by our DFT code.", "Where Co has a partly filled d or f shell, its levels are less sure, since its structures and spins come from semilocal functionals, and a hybrid too can misplace such a shell.", "Only the nearest neighbours are listed, so longer bonds may be left out.", "The remaining notes are on the crystal's structure and ground state.", "The gap in r²SCAN is typically 20 to 30% too narrow, by our tests."], "caution": "Some of these results are doubtful; see the notes after them.", "values": {"host_band_gap_eV": 3.57, "stable_charges": [0, -1], "transition_levels": [{"charges": "0/-1", "above_valence_band_eV": 2.28, "below_conduction_band_eV": 1.29}]}, "structure": {"origin_choice": 2, "cell": {"a": 3.684, "b": 4.047, "c": 8.092}, "sites": [["Mg", "2a", 0.25, 0.25, 0.1697], ["Mg", "2b", 0.25, 0.75, 0.4538], ["O", "2a", 0.25, 0.25, 0.4237], ["Se", "2a", 0.25, 0.25, 0.8339]], "relaxed_in": "r²SCAN", "starting_structure": "a calculated one from the Alexandria database"}, "ground_state": {"method": "r²SCAN", "program": "our DFT code", "energy_above_hull_meV_per_atom": 71, "magnetic_order": "none"}, "notes_on_the_results": {"notes": ["Charges from +3 to −3 were calculated, in a supercell of 64 atoms whose images lie 10.9 Å apart. There, at one mean-value k-point, away from Γ, VASP relaxed 36 defect structures with PBEsol, and then, with r²SCAN, the best at each charge that the defect held. A relaxation stops, often at its first step in the second functional, once it is predicted to gain under 4 meV more in the first or 8 meV in the second, and that gain is counted. One that runs out of steps may have up to 50 meV left. The size correction (after Kumagai and Oba) uses a static permittivity of 12.6 to 15.2 by axis. Of two sites it is on the one that is lowest at a charge of +1, by 1.16 eV in PBEsol. Its other charges were started only there, and on another site its levels may differ.", "As the Fermi level rises through the gap, the defect's charge goes from 0 to −1. (0/−1) lies 2.28 eV above the valence-band top and 1.29 eV below the conduction-band bottom. No positive state was found to be stable in the gap (though the crossing (+1/0) lies only 0.34 eV inside the valence band).", "Counting from the valence-band top, the study from r²SCAN's energies, in the same gap, has (+1/0) at 0.47 eV; (0/−1) at 2.13 eV.", "At a charge of 0, with three unpaired electrons and 92% of the atoms' spin on one Co, it has 1 O at 2.09 Å and 5 Se at 2.61 to 2.70 Å, where Mg had 1 O at 2.06 Å and 5 Se at 2.73 Å. At a charge of −1, with two unpaired electrons and 97% of the atoms' spin on one Co, it has 1 O at 2.23 Å and 5 Se at 2.62 to 2.74 Å, where Mg had 1 O at 2.06 Å and 5 Se at 2.73 Å.", "HSE06 often makes so wide a gap too narrow, by a few tenths of an eV or, in the widest, by over 2 eV, so levels may lie further from one edge or both than is given, and one just inside the true gap may be missed."]}, "run_times": {"this_property": ["Our DFT code, r²SCAN single point (8 atoms, 72 k-points): 5 s on 4 vCPUs (Intel Xeon 6975P-C).", "Our DFT code, HSE06 single point with band energies (8 atoms, 75 k-points, bands at 3 k-points): 28 s on 16 vCPUs (Intel Xeon).", "Our DFT code, r²SCAN single point with band energies (8 atoms, 160 k-points, bands at 4 k-points): 5 s on 4 vCPUs (AMD EPYC 9R45).", "Our DFT code, r²SCAN DFPT Γ-point phonons, permittivity and Born charges with their ground state (8 atoms, 72 k-points, 500-point k-mesh for the density and further k-points of its own for the field's response): 26 s on 16 vCPUs (AMD EPYC).", "pydefect, finite-size charge corrections, 45 runs: 2 to 3 s each on 4 vCPUs, summing to 1.9 min.", "Its runs, timed or not, include those on the perfect crystal, and the semilocal search for the defect's structures."]}}